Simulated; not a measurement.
{"formula": "LaRhGa3", "space_group": "Cmcm", "property": "plasma frequency and Fermi velocity", "method": {"name": "r²SCAN", "program": "The DFT code and BoltzTraP2 26.3.1", "known_error": "In our tests on 28 metals, its plasma frequencies missed the measured ones by 13% in the median and were mostly too high, most of all in the magnets Fe and FeSn, at 1.7 and 2.6 times the measured."}, "notes": ["BoltzTraP2 interpolated the bands from 1269 irreducible k-points. The sums over the Fermi surface are at 300 K, without spin–orbit coupling. The plasma frequency is Drude's, unscreened. All electrons are taken to have one mean free path λ, which isn't calculated. Correlations that make electrons heavier are left out."], "structure": {"cell": {"a": 6.421, "b": 10.323, "c": 5.868}, "sites": [["La", "4c", 0, 0.2325, 0.25], ["Rh", "4c", 0, 0.9019, 0.25], ["Ga", "4c", 0, 0.6641, 0.25], ["Ga", "8e", 0.2772, 0, 0]], "relaxed_in": "r²SCAN", "starting_structure": "a calculated one, made by putting other elements into a structure from the Materials Project or the Crystallography Open Database and relaxing it with the learned potential PET-OMat"}, "values": {"plasma_frequency_eV": 3.43, "rms_fermi_velocity_1e5_m_per_s": 5.32, "resistivity_times_mean_free_path_1e-16_ohm_m2": 24.3, "lowest_plasma_frequency_eV": 2.9, "highest_plasma_frequency_eV": 3.73, "resistivity_times_mean_free_path_along_best_axis_1e-16_ohm_m2": 20.7, "resistivity_times_mean_free_path_along_worst_axis_1e-16_ohm_m2": 34.0}, "ground_state": {"method": "r²SCAN", "program": "dft", "energy_above_hull_meV_per_atom": 0, "magnetic_order": "none"}, "notes_on_the_results": {"notes": ["The plasma frequency is 3.73 eV along c, 3.61 along a and 2.90 along b, with a root mean square of 3.43. On their own k-mesh, these sums have 0.31 states per eV and atom at the Fermi level.", "The resistivity times λ is 20.7 × 10⁻¹⁶ Ω m² along c, 21.7 along a and 34.0 along b, with a harmonic mean of 24.3."]}, "run_times": {"this_property": ["r²SCAN single point with band energies, 7 runs (10 atoms, 240 k-points): from 7 s (bands at 195 k-points) to 45 s (bands at 1,269 k-points) on 16 vCPUs (AMD EPYC), summing to 2.1 min.", "BoltzTraP2, band interpolation and Boltzmann transport, 4 runs (10 atoms, 6 bands): from 6 s (78 irreducible k-points) to 14 s (1,269 irreducible k-points) on 4 vCPUs (AMD EPYC), summing to 35 s.", "Together these used 36 vCPU-minutes."]}}